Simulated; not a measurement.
{"formula": "Be2C", "space_group": "Fm-3m", "property": "point defect", "of": {"defect": "interstitial Cu"}, "method": {"name": "r²SCAN supercell at one k-point, searched from several starting structures in PBEsol, corrected for its size, and set against HSE06's band edges", "program": "VASP 6.6.1, with our DFT code for the band edges and the permittivity, and pydefect 0.10.1 for the correction"}, "notes": ["Charges from +3 to −1 were calculated, in a supercell of 108 atoms whose images lie 9.7 Å apart. There, at one mean-value k-point, away from Γ, VASP relaxed six defect structures with PBEsol, and then, with r²SCAN, the best at each charge that the defect held. A relaxation stops, often at its first step in the second functional, once it is predicted to gain under 4 meV more in the first or 8 meV in the second, and that gain is counted. One that runs out of steps may have up to 50 meV left. The size correction (after Kumagai and Oba) uses a static permittivity of 14.5.", "Aligned by the mean electrostatic potential, HSE06's valence-band top lies 0.45 eV below r²SCAN's, and its conduction-band bottom 0.06 eV below r²SCAN's, whose gap is 1.52 eV with the supercell's settings. Unless it is said below, a deep level stays put while those edges move, so its depth changes by that edge's shift.", "Where Cu has a partly filled d or f shell, its levels are less sure, since r²SCAN misplaces such a shell.", "Only the nearest neighbours are listed, so longer bonds may be left out.", "The remaining notes are on the crystal's structure and ground state.", "The gap in r²SCAN is typically 20 to 30% too narrow, by our tests."], "structure": {"cell": {"a": 4.321}, "sites": [["Be", "8c", 0.25, 0.25, 0.25], ["C", "4a", 0, 0, 0]], "relaxed_in": "r²SCAN", "starting_structure": "a measured one from the Crystallography Open Database"}, "values": {"host_band_gap_eV": 1.91, "stable_charges": [1, 0], "transition_levels": [{"charges": "+1/0", "above_valence_band_eV": 1.89, "below_conduction_band_eV": 0.02, "kind": "shallow donor"}], "formation_energy_with_fermi_level_at_valence_band_top_eV": {"+1": 5.52, "0": 7.41}, "formation_energy_with_fermi_level_in_mid_gap_eV": 6.47, "growth_for_these_energies": {"favours_the_defect": "most", "chemical_potentials_from_elements_at_0_K_eV": {"Cu": 0.0}, "in_equilibrium_with": ["elemental Cu"]}}, "ground_state": {"method": "r²SCAN", "program": "our DFT code", "energy_above_hull_meV_per_atom": 0, "magnetic_order": "none"}, "notes_on_the_results": {"notes": ["The level (+1/0) is shallow: no deeper state of its electron was found by a search that began in PBEsol, and a hydrogen-like model with a calculated band mass of 0.29 free-electron masses binds it by roughly 0.019 eV.", "At a charge of +1, it has 8 Be at 2.02 Å and 6 C at 2.22 Å."], "on_the_method": {"known_error": "This sort of defect wasn't checked systematically, but donors' levels deeper than 0.1 eV were 0.4 eV from measured ones on average, and anion vacancies' 0.6 eV; formation energies were 0.5 eV off for Schottky and Frenkel pairs, nearly all in halides, and a like calculation of neutral oxygen vacancies was 0.8 eV off."}}, "run_times": {"this_property": ["Our DFT code, r²SCAN single point (3 atoms, 432 k-points): 4 s on 4 vCPUs (AMD EPYC).", "Our DFT code, HSE06 single point with band energies (3 atoms, 432 k-points, bands at 1 k-point): 5 s on 16 vCPUs (AMD EPYC).", "Our DFT code, r²SCAN single point with band energies (3 atoms, 10×10×10 k-mesh, bands at 4 k-points): 4 s on 4 vCPUs (AMD EPYC).", "Our DFT code, r²SCAN DFPT Γ-point phonons, permittivity and Born charges with their ground state (3 atoms, 432 k-points, further k-points of its own for the field's response): 6 s on 4 vCPUs (AMD EPYC).", "pydefect, finite-size charge corrections, 6 runs: 2 to 3 s each on 4 vCPUs, summing to 13 s.", "Its runs, timed or not, include those on the perfect crystal, and any on an element, but not those behind its hull of competing phases."]}}